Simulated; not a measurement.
{"formula": "LiNdP4O12", "space_group": "C2/c", "property": "Bader charges", "method": {"name": "r²SCAN, with Bader's analysis of the density", "program": "our DFT code", "known_error": "In our tests on ten compounds of lanthanides with 4f in the core, our DFT code's charge on the lanthanide was 0.03 to 0.08 e higher than VASP's, and no other element's differed by more."}, "notes": ["Sites are numbered by element in the order of the structure's list, and are given only where an element's atoms differ by 0.05 e or more.", "A Bader charge is not an oxidation state: in a salt it's usually smaller, and in an alloy it also counts how the atoms share the space.", "Our own script averages the atoms' charges, and gives any maximum of the density on a bond between two like atoms of a non-metal or metalloid to those atoms.", "The remaining notes are on the crystal's structure and ground state.", "Nd is calculated as trivalent, with its 4f electrons held in the core, so their moment and levels are left out. Its PAW file is pslibrary's, regenerated with an added f projector that was set by agreement with VASP.", "The gap in r²SCAN is usually too narrow, but the 4f levels that are left out, above all Pr's and Tb's, can really lie inside a wide gap, and make the real one narrower still."], "caution": "The crystal's structure or ground state is in some doubt; see the notes after the results.", "values": {"mean_charges_e": {"Li": 0.91, "Nd": 2.41, "P": 3.89, "O": -1.57}, "charges_of_unlike_sites_e": {"O1": -1.57, "O2": -1.56, "O3": -1.54, "O4": -1.54, "O5": -1.61, "O6": -1.6}, "mean_basin_volumes_Å3": {"Li": 3.1, "Nd": 16.2, "P": 2.8, "O": 16.3}}, "structure": {"cell": {"a": 16.485, "b": 7.066, "c": 9.796, "beta": 126.36}, "sites": [["Li", "4e", 0, 0.2023, 0.25], ["Nd", "4e", 0, 0.7003, 0.25], ["P", "8f", 0.1384, 0.0574, 0.1643], ["P", "8f", 0.1486, 0.3423, 0.5966], ["O", "8f", 0.0655, 0.006, 0.2024], ["O", "8f", 0.0738, 0.4024, 0.4168], ["O", "8f", 0.1144, 0.2207, 0.0502], ["O", "8f", 0.1305, 0.3861, 0.7248], ["O", "8f", 0.1599, 0.1179, 0.5879], ["O", "8f", 0.2438, 0.0864, 0.3454]], "relaxed_in": "r²SCAN", "starting_structure": "a measured one from the Crystallography Open Database"}, "ground_state": {"method": "r²SCAN", "program": "our DFT code", "energy_above_hull_meV_per_atom": 0, "magnetic_order_without_4f_moments": "none"}, "notes_on_the_results": {"notes": ["The remaining notes are on the crystal's structure and ground state.", "Learned potentials relaxed some other structures of this formula and put them higher, and DFT didn't calculate them, so one may still be lower."]}, "run_times": {"this_property": ["Our DFT code, r²SCAN single point with Bader charges (36 atoms, 96 k-points): 28 s on 16 vCPUs (AMD EPYC)."]}}